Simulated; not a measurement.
{"formula": "Mn2Co3IrGa2", "space_group": "P-4m2", "property": "magnetic moments under pressure", "method": {"name": "r²SCAN, from cells of slightly less and more volume with the shape and atoms relaxed, at 0 K", "program": "dft", "known_error": "In our tests of r²SCAN on three strongly magnetic metals, the net moment's fall with pressure was within 12% of the measured one in two of them, but three times too small in YFe₂, and in 29 crystals whose d ln m/d ln V was 1 or more, another meta-GGA found no magnetic order in half, and typically differed by a factor of two in the rest."}, "notes": ["The values leave out spin–orbit coupling.", "The remaining notes are on the crystal's structure and ground state.", "r²SCAN puts the magnetic metals Cr, Fe and Co too low in energy beside many of their compounds, so one that has been made can seem unstable, most of all where that element is among its competing phases.", "r²SCAN can give a metal moments that are too large, or that the real one lacks, and can choose the wrong order."], "caution": "Some of these results are doubtful; see the notes after them.", "structure": {"cell": {"a": 4.101, "c": 5.79}, "sites": [["Mn", "2g", 0, 0.5, 0.2392], ["Co", "1a", 0, 0, 0], ["Co", "1b", 0.5, 0.5, 0], ["Co", "1c", 0.5, 0.5, 0.5], ["Ir", "1d", 0, 0, 0.5], ["Ga", "2g", 0, 0.5, 0.762]], "relaxed_in": "r²SCAN", "starting_structure": "a calculated one from the Open Quantum Materials Database"}, "values": {"log_moment_slope_with_log_volume": null, "hydrostatic_bulk_modulus_GPa": 159}, "ground_state": {"method": "r²SCAN", "program": "dft", "energy_above_hull_meV_per_atom": 12, "magnetic_order": "ferromagnetic"}, "notes_on_the_results": {"notes": ["With 2% less and more volume (steps of 0.02 in ln V), and the shape and atoms relaxed, in the same magnetic order, the pressure changes by +3.76 and −2.58 GPa, which is a bulk modulus of 159 GPa. Each 1% of volume changes a by 0.37% and c by 0.25%.", "The integral of the spin density's size, which is 1.33 μB per atom, changes by −2.91% when squeezed and by +4.95% when stretched. Those make no single slope, as where the spin state changes. The squeezed side alone gives a d ln m/d ln V of 1.45 and the stretched side 2.47, and neither counts as a result."]}, "run_times": {"this_property": ["r²SCAN relaxation in a fixed cell, 7 runs (8 atoms, 864 k-points, spin-polarised): from 20 s (2 steps) to 39 s (3 steps) on 16 vCPUs (AMD EPYC), summing to 3.4 min."]}}